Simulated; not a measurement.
{"formula": "As2S3", "space_group": "P2_1/c", "property": "the band gap in LAK, TASK, mTASK or HLE17, semilocal stand-ins for a hybrid", "method": {"name": "a meta-GGA made for gaps, starting from the crystal as relaxed in r²SCAN+rVV10", "program": "VASP 6.6.1", "settings": {"functional": "mTASK"}, "run_in": "mTASK", "in_general": "Each meta-GGA is self-consistent on the ground state's structure and magnetic order, without spin–orbit coupling. In our tests against measured gaps, mean errors for s–p semiconductors and wide-gap insulators were: TASK +0.1 and −0.5 eV, mTASK +0.4 and +0.5, LAK −0.2 and −2.4, HLE17 −0.3 and −1.7, and r²SCAN −0.6 and −2.5. All were low for oxides with empty d shells, and TASK averaged −0.7 in oxides and fluorides. VASP gives the levels, and our own scripts find the band edges. Any check in GPAW calls Libxc through a wrapper of our own for LAK and HLE17, and makes some of its PAW files afresh."}, "structure": {"cell": {"a": 4.28, "b": 9.634, "c": 12.196, "beta": 110.06}, "sites": [["As", "4e", 0.0988, 0.3074, 0.2342], ["As", "4e", 0.3759, 0.179, 0.0129], ["S", "4e", 0.0572, 0.706, 0.1224], ["S", "4e", 0.1669, 0.1027, 0.1516], ["S", "4e", 0.3868, 0.6222, 0.9006]], "relaxed_in": "r²SCAN+rVV10", "starting_structure": "a measured one from the Crystallography Open Database"}, "values": {"band_gap_in_mTASK_in_eV": 2.89, "excess_of_the_least_direct_gap_over_the_band_gap_in_mTASK_in_eV": 0.27}, "notes_on_the_results": {"notes": ["Band gap in mTASK, by VASP, on the structure that r²SCAN+rVV10 gave: 2.89 eV, indirect, from the zone-boundary point k = (0.5, 0, 0) to a point near k = (0.02, 0.34, −0.11). The least direct gap is 3.16 eV, at a point near k = (0.01, 0.12, −0.21). Here k is in the reciprocal axes of the conventional cell.", "Band gap in r²SCAN+rVV10 itself, by our DFT code in the ground state: 2.08 eV, indirect, from the zone-boundary point k = (0.5, 0, 0) to a point near k = (0.07, 0.29, −0.31)."]}, "run_times": {"this_calculation": ["VASP, mTASK ground state and band-edge search (20 atoms, 20 k-points): 14 min on 16 vCPUs (AMD EPYC)."]}}